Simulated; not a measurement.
{"formula": "Li3(NH3)12AsSe4", "space_group": "I-43m", "property": "effective masses", "method": {"name": "r²SCAN+rVV10 without spin–orbit coupling or phonons, as the bare bands' conductivity masses, averaged over each edge's carriers at 300 K", "program": "The DFT code and BoltzTraP2 26.3.1"}, "notes": ["The distance to the next band is the least at one k-point, among the states within 0.1 eV of the edge.", "A density-of-states mass gives the effective density of states at 300 K, and can lie under the conductivity mass where a band isn't parabolic.", "Spin–orbit coupling splits a degenerate valence top, and in our tests on nine cubic crystals made the holes' density-of-states mass 1.8 times lighter.", "Values are capped at 50 mₑ. A heavier mass is only rough, and the interpolation's noise can make it far too light.", "The remaining notes are on the crystal's structure and ground state.", "In a crystal of molecules, the gap in r²SCAN+rVV10 was typically 35 to 45% narrower than by G₀W₀ in our tests."], "caution": "Some of these results are doubtful; see the notes after them.", "structure": {"cell": {"a": 10.242}, "sites": [["Li", "6b", 0, 0.5, 0.5], ["As", "2a", 0, 0, 0], ["N", "24g", 0.1204, 0.1204, 0.3869], ["H", "24g", 0.0919, 0.0919, 0.2956], ["H", "48h", 0.1081, 0.2189, 0.3894], ["Se", "8c", 0.3692, 0.3692, 0.3692]], "relaxed_in": "r²SCAN+rVV10", "starting_structure": "a measured one from the Crystallography Open Database"}, "values": {"electron_mass_mₑ": 15, "electron_density_of_states_mass_mₑ": 8.8, "effective_density_of_conduction_states_at_300_K_per_cm3": 6.5e+20, "conduction_bottom_at": "P", "distance_to_the_next_conduction_band_eV": 1.21, "hole_mass_mₑ": "over 50", "hole_density_of_states_mass_mₑ": 44, "effective_density_of_valence_states_at_300_K_per_cm3": 7.4e+21, "valence_top_at": "P", "distance_to_the_next_valence_band_eV": 0.0}, "ground_state": {"method": "r²SCAN+rVV10", "program": "dft", "energy_above_hull_meV_per_atom": 0, "magnetic_order": "none"}, "notes_on_the_results": {"notes": ["Holes, whose edge lies at P: 280 mₑ in all directions. Their density-of-states mass, with all bands and valleys, is 44.2 mₑ. Three bands meet at the edge, to within 5 meV.", "A check of the slopes at some points suggests that the interpolation makes the holes about 7% too light.", "The remaining notes are on the crystal's structure and ground state.", "Its volume ends 7% smaller than in the measured structure from which it began. The calculation leaves out thermal and zero-point expansion."], "on_the_method": {"known_error": "We have no test on crystals of molecules or on bands as narrow as its electrons' and holes', whose masses depend strongly on the functional, and whose real carriers often hop as small polarons."}}, "run_times": {"this_property": ["r²SCAN+rVV10 single point with band energies, 4 runs (56 atoms, 3×3×3 k-mesh): from 5 s (bands at 10 k-points) to 1.9 min (bands at 320 k-points) on 16 vCPUs, summing to 3.8 min.", "BoltzTraP2, band interpolation and Boltzmann transport (56 atoms, 7 bands, 24 irreducible k-points): 2 s on 4 vCPUs (AMD EPYC).", "Together these used 61 vCPU-minutes."]}}